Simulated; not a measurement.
{"formula": "Bi2AsS2", "space_group": "C2/m", "property": "quasiparticle band gap", "method": {"name": "G₀W₀ from r²SCAN, without phonons or spin–orbit coupling", "program": "dft", "known_error": "In our tests on nine simple compounds of Tl, Pb or Bi, G₀W₀ from r²SCAN was 0.7 eV too wide on average without spin–orbit coupling."}, "notes": ["Spin–orbit coupling on Bi can narrow the gap by tenths of an eV or more where its p or d states form a band edge, above all a degenerate one.", "The DFT code gives the quasiparticle levels, and our own scripts extrapolate them in plane waves and k-points and interpolate them onto a denser mesh of k-points.", "Coordinates of k are in the reciprocal axes of the conventional cell."], "caution": "Some of these results are doubtful; see the notes after them.", "structure": {"cell": {"a": 10.841, "b": 4.057, "c": 12.699, "beta": 112.94}, "sites": [["Bi", "4i", 0.087, 0, 0.3975], ["Bi", "4i", 0.2736, 0, 0.8331], ["As", "4i", 0.1152, 0, 0.0088], ["S", "4i", 0.3317, 0, 0.4211], ["S", "4i", 0.4737, 0, 0.7634]], "relaxed_in": "r²SCAN+rVV10", "starting_structure": "a calculated one, made by putting other elements into a structure from the Materials Project or the Crystallography Open Database and relaxing it with the learned potential PET-OMat"}, "values": {"band_gap_eV": 0.76, "gap_type": "direct, or nearly so", "valence_top_at": "zone-boundary point k = (1, 0, 0)", "conduction_bottom_at": "zone-boundary point k = (1, 0, 0)", "least_direct_gap_eV": 0.76, "numerical_error_eV": 0.06, "quasiparticle_weight_at_valence_top": 0.77, "quasiparticle_weight_at_conduction_bottom": 0.79, "gap_between_the_same_states_in_r²SCAN_eV": 0.53, "gap_between_the_same_states_with_bare_exchange_eV": 4.4, "band_gap_with_spin_orbit_eV": null}, "ground_state": {"method": "r²SCAN+rVV10", "program": "dft", "energy_above_hull_meV_per_atom": 15, "band_gap_eV": 0.45, "band_gap_with_spin_orbit_eV": 0.0, "magnetic_order": "none"}, "notes_on_the_results": {"notes": ["G₀W₀ starts from r²SCAN without rVV10, whose gap on this structure is 0.47 eV.", "Other k-points, in another valley or along a flat band, lie so near an edge in energy that whether the gap is direct is too close to tell. Taken at face value, the conduction band is 0.02 eV higher at the zone-boundary point k = (1, 0, −0.5) than at the zone-boundary point k = (1, 0, 0).", "In r²SCAN+rVV10 the conduction-band bottom is at the zone-boundary point k = (1, 0, −0.5), where G₀W₀'s band is too near its own bottom to tell which is lower.", "In r²SCAN, G₀W₀'s two edge states lie 0.06 eV farther apart than r²SCAN's own band edges.", "On 120 k-points, with the screening and the empty bands cut off at 100 eV, G₀W₀'s gap is an unconverged 0.71 eV. Extrapolating the mesh, from 54 and 120 points, changes that by −0.01 eV. Extrapolating the basis, by runs with harder PAW files and cutoffs of up to 260 eV on a coarser mesh, and by a remainder that is fitted to higher cutoffs in small cells, changes it by +0.05 eV. The numerical error is about ±0.06 eV, mostly from the basis.", "The gap with spin–orbit coupling isn't given as a value. The coupling leaves r²SCAN with a least direct gap of 0.05 eV, too narrow to rule out an inversion of the bands. Adding its shifts all the same would leave 0.30 eV, which may be far out. If the bands are inverted, the shifts go to the wrong states, and that figure is too wide by about twice r²SCAN's inverted gap."]}, "run_times": {"this_property": ["G₀W₀@r²SCAN quasiparticle energies with their ground state, 3 runs (10 atoms): from 23 s (3 k-points, 2,521 bands, 260 eV screening cutoff) to 30 s (25 k-points, 641 bands, 100 eV screening cutoff) on 16 vCPUs, summing to 82 s.", "G₀W₀@r²SCAN quasiparticle energies with their ground state, 3 runs (10 atoms, 3 k-points): from 11 s (641 bands, 100 eV screening cutoff) to 32 s (1,311 bands, 165 eV screening cutoff) on 4 vCPUs, summing to 58 s.", "G₀W₀@r²SCAN quasiparticle energies with their ground state (10 atoms, 120 k-points, 641 bands, 100 eV screening cutoff): 84 s on 60 vCPUs (AMD EPYC).", "r²SCAN+rVV10 single point with band energies, 3 runs (10 atoms, 108 k-points): from 9 s (bands at 2 k-points) to 20 s (bands at 26 k-points) on 4 vCPUs, summing to 44 s.", "r²SCAN single point, 2 runs (10 atoms): 8 s (36 k-points) and 12 s (180 k-points) on 4 vCPUs (Intel Xeon).", "r²SCAN single point with band energies, 4 runs (10 atoms): from 6 s (108 k-points, bands at 2 k-points) to 22 s (108 k-points, bands at 39 k-points) on 4 vCPUs, summing to 58 s.", "r²SCAN+SOC single point with band energies (10 atoms, 80 k-points, with a search for the band edges over many further k-points): 2.0 min on 4 vCPUs (Intel Xeon 6975P-C).", "r²SCAN+SOC single point with band energies (10 atoms, 80 k-points, bands at 8 k-points): 11 s on 16 vCPUs (AMD EPYC).", "Together these used 2.1 vCPU-hours."]}}